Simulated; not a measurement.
{"formula": "Ca3Y3Si4", "space_group": "Amm2", "property": "optical response and colour of a metal", "method": {"name": "r²SCAN", "program": "dft", "known_error": "In our tests on 21 metals, its reflectance near 633 nm missed the measured one by 4 percentage points in the median, but by 19 to 28 in copper, TiN and AuAl₂, and in an earlier test by 38 in VN."}, "notes": ["The spectrum is that of independent particles, without local fields or spin–orbit coupling. The free electrons' damping isn't calculated, but taken as 0.1 eV. The transitions between bands are smeared by 0.1 eV, and their lifetimes, which would smooth peaks and dips, are left out.", "A reflectance is a flat surface's at normal incidence, and the colour is that of its mirror reflection in daylight. They and ε are means over polarisations. The film is free-standing and has that mean ε, and the sunlight is AM1.5G. The sphere is far smaller than the wavelength, and a value for a range is a mean over photon energy.", "The lowest plasmon is taken as the first energy at which ε₁ rises through zero with an ε₂ under 2, or under 5 if that zero is sharp. The strongest peak of energy loss can lie far higher. Over 8 eV ε₁ often grazes zero, so the plasmon can be many eV wide, and another zero could have counted. Its energy hasn't been tested against measurement."], "structure": {"cell": {"a": 4.303, "b": 10.605, "c": 10.806}, "sites": [["Ca", "2a", 0, 0, 0], ["Ca", "4e", 0.5, 0.2469, 0.0729], ["Y", "2a", 0, 0, 0.6474], ["Y", "4d", 0, 0.1763, 0.3246], ["Si", "2b", 0.5, 0, 0.2192], ["Si", "2b", 0.5, 0, 0.4407], ["Si", "4e", 0.5, 0.1142, 0.8176]], "relaxed_in": "r²SCAN", "starting_structure": "a guess, made by putting other elements into a known structure and scaling its cell"}, "values": {"unscreened_plasma_energy_of_free_electrons_eV": 1.76, "least_unscreened_plasma_energy_over_polarisations_eV": 1.52, "polarisation_of_plasmon_and_onset": "along c", "lowest_plasmon_eV": 13.48, "interband_onset_eV": null, "reflectance_percent": {"450 nm": 46, "550 nm": 44, "633 nm": 43, "650 nm": 43}, "permittivity_at_633_nm": {"ε1": 6.6, "ε2": 14}, "interband_ε2": {"0.5 eV": 17, "0.75 eV": 13, "1 eV": 15, "1.25 eV": 16, "1.5 eV": 17, "2 eV": 14, "3 eV": 12, "5 eV": 7.8}, "colour_CIELAB": {"L*": 72, "a*": 0, "b*": -2, "C*": 2}, "sunlight_absorbed_by_an_opaque_piece_percent": 55, "daylight_through_a_10_nm_film_percent": 30, "width_of_hyperbolic_range_eV": 0.0, "absorption_of_a_small_sphere_in_water_um2_per_um3": {"400 to 700 nm": 15, "700 to 1350 nm": 5.0}, "mean_interband_ε2_from_800_to_2500_nm": 15}, "ground_state": {"method": "r²SCAN", "program": "dft", "energy_above_hull_meV_per_atom": 60, "magnetic_order": "none"}, "notes_on_the_results": {"notes": ["The free electrons' plasma energy is 1.76 eV (1.5 along a, 1.7 along b and 2.0 along c). The plasmon is given for light polarised along c, where the crystal conducts best. That polarisation's ε₁ first rises through zero at 0.42 eV, but with an ε₂ of 15 that is too damped to count as a plasmon. The lowest zero that is sharp, or has little loss, is the plasmon at 13.48 eV.", "Up to 8 eV, the mean ε₂ of the transitions between bands has a local peak of 18 at 1.6 eV. For light polarised along c, the ε₂ of the transitions between bands is already over 1 at 0.3 eV, the lowest energy that is looked at, so no onset is given. A clear window, in which it stays under 1 just above the plasmon, is looked for only where the plasmon lies under 5 eV.", "At 633 nm, depending on the polarisation, it reflects 44% along a, 45% along b and 39% along c, a contrast of 6 points.", "The absorption of a small sphere of it in water has no strong, clear peak between 0.5 and 5 eV, but rises to 57 μm² per μm³ by 5 eV. The sphere's plasmon needs ε₁ near −3.5 and a small ε₂.", "From 3.91 eV to 5.06 eV, ε₁ is negative for one polarisation and positive for another, and that is the widest of several such stretches. But to count as hyperbolic it has to be larger in size than ε₂ in both, and no such range is 0.05 eV wide. Within that stretch it comes nearest at 4.12 eV, where ε is 0.63 + 8.6i along a, −0.92 + 6.7i along b and −0.23 + 6.5i along c."]}, "run_times": {"this_property": ["r²SCAN single point with independent-particle optics (10 atoms, 224 k-points, 112-point k-mesh for the optics, 139 bands, k·p interpolation between the k-points): 87 s on 4 vCPUs (AMD EPYC)."]}}